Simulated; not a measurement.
{"formula": "ZnIn2Te2Se2", "space_group": "C2", "property": "spin–orbit splittings at the band edges", "method": {"name": "r²SCAN with spin–orbit coupling", "program": "dft", "known_error": "In our tests on 11 semiconductors with no atom heavier than tellurium, r²SCAN's split-off energies were typically 5% under the measured ones (in Carrier and Wei, arXiv:cond-mat/0403409), while its gaps are usually too narrow, and its spin splittings have had only one test against measurement (Sakano et al., arXiv:1205.3005)."}, "notes": ["The bands, and so the gap, were made self-consistent with spin–orbit coupling, with no atom moved.", "The remaining notes are on the crystal's structure and ground state.", "Without spin–orbit coupling, a narrow gap in r²SCAN+rVV10 of a compound of Sb, Te, Hg or Tl can be too wide as well as too narrow.", "With spin–orbit coupling a gap in r²SCAN+rVV10 is usually too narrow, so it needn't be nearer the real one than the gap without."], "caution": "Some of these results are doubtful; see the notes after them.", "structure": {"cell": {"a": 8.342, "b": 11.852, "c": 5.961, "beta": 134.11}, "sites": [["Zn", "2a", 0, 0, 0], ["In", "2a", 0, 0.4974, 0], ["In", "2b", 0, 0.235, 0.5], ["Te", "4c", 0.2069, 0.8595, 0.4769], ["Se", "4c", 0.2457, 0.623, 0.9719]], "relaxed_in": "r²SCAN+rVV10", "starting_structure": "a calculated one from the Open Quantum Materials Database"}, "values": {"r²SCAN_gap_without_the_coupling_eV": 1.13, "r²SCAN_gap_with_the_coupling_eV": 1.01, "valence_top_at": "Γ", "conduction_bottom_at": "Γ", "valence_spin_splitting_meV": 0, "valence_spin_splitting_coefficient_α_eV_Å": 0.27, "conduction_spin_splitting_meV": 0, "conduction_spin_splitting_coefficient_α_eV_Å": 0.24}, "ground_state": {"method": "r²SCAN+rVV10", "program": "dft", "energy_above_hull_meV_per_atom": 17, "magnetic_order": "none"}, "notes_on_the_results": {"notes": ["Without the coupling, the valence edge at Γ has three levels within 353 meV. With it, the second pair of levels there lies 276 meV lower than the first, and the third 808 meV lower. The closest fit to one threefold level has a split-off energy of 617 meV. That doesn't count as a value, since levels so far apart may be unrelated, and fit by chance.", "Without the coupling, the conduction edge isn't a threefold level that lies clear of the other bands, so it gets no split-off energy.", "Spins at the valence edge: the band's two branches lie within 1 meV of each other. Near Γ they part by 2αk, with a linear coefficient α of 0.27 eV Å along [2 0 −1] and 0.07 across it. The spins mix Rashba's pattern with a radial one. Their component along any one axis makes up at most 89% of their squared length, with each direction of k weighted by its splitting squared. Rashba's pattern makes up 24% of the spins' squared length, with the same weights.", "Spins at the conduction edge: the band's two branches lie within 1 meV of each other. Near Γ they part by 2αk, with a linear coefficient α of 0.24 eV Å roughly along [1 0 3] and 0.06 across it. The spins keep mostly to one axis, roughly along [1 0 0]. Their component along it makes up 92% of their squared length, with each direction of k weighted by its splitting squared. Rashba's pattern makes up 26% of the spins' squared length, with the same weights."]}, "run_times": {"this_property": ["r²SCAN single point, 2 runs (7 atoms): 10 s (48 k-points) and 20 s (200 k-points) on 4 vCPUs (AMD EPYC).", "r²SCAN single point with band energies, 2 runs (7 atoms, 48 k-points): 11 s (bands at 5 k-points) and 26 s (bands at 109 k-points) on 4 vCPUs (AMD EPYC).", "r²SCAN+SOC single point with band energies (7 atoms, 48 k-points, with a search for the band edges over many further k-points): 32 s on 16 vCPUs (AMD EPYC).", "Together these used 13 vCPU-minutes."]}}